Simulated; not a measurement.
{"formula": "FeIr3Zn2", "space_group": "Cmmm", "property": "orbital make-up of the electronic states", "method": {"name": "r²SCAN, with Löwdin's projections of the states", "program": "our DFT code", "known_error": "In our tests on 61 crystals, our DFT code and VASP agreed within 0.05 eV on a centre and 1 point on a share nine times in ten, but another choice of orbitals often changes a share by 10 to 60% of itself, and typically moves a centre by 0.1 eV, or by 0.3 for an early metal's d and 0.7 for a metal's p."}, "notes": ["Our DFT code projects the states on free atoms' orbitals, made orthogonal by Löwdin's method, and our own script averages over energy, so counts and shares are approximate.", "A shell's centre is the mean energy of the middle 80% of its filled states, over all its element's atoms, and its marks are the means around their 10% and 90% points. Its count includes its share of the bonds, so a formally empty shell has one too.", "In our tests against measurement (in arXiv:1505.05245 and arXiv:2007.11150), r²SCAN put the d states of Zn and Cd 1.6 to 3.2 eV too high.", "Energies are from the Fermi level, and states are counted down to −12 eV, or −17 for Zn 3d. A shell may have gaps between its marks, so its centre is a mean and needn't be a level. Weight in a distant band can pull a mark far out, and the centre too.", "Densities of states are of both spins, and are converged to about 5%, except beside narrow peaks and in dips. Those at the Fermi level are averaged over about 0.1 eV, so beside a steep edge they take in its tail.", "The rest of the states lies in shells that aren't named, such as most elements' outer s, or in no orbital, as between the atoms. Most metals' empty p shells aren't projected on, so their neighbours' counts and shares take in part of that weight.", "These states are calculated without spin–orbit coupling, which would split Ir 5d.", "The remaining notes are on the crystal's structure and ground state.", "r²SCAN puts the magnetic metals Cr, Fe and Co too low in energy beside many of their compounds, so one that has been made can seem unstable, most of all where that element is among its competing phases.", "r²SCAN can give a metal moments that are too large, or that the real one lacks, and can choose the wrong order."], "caution": "The crystal's structure or ground state is in some doubt; see the notes after the results.", "values": {"filled_shells": {"Fe 3d": {"electrons_per_atom": 6.4, "centre_eV": -3.99, "lower_mark_eV": -5.8, "upper_mark_eV": -1.6}, "Ir 5d": {"electrons_per_atom": 8.3, "centre_eV": -2.8, "lower_mark_eV": -5.9, "upper_mark_eV": -0.7}, "Zn 3d": {"electrons_per_atom": 10.0, "centre_eV": -7.03, "lower_mark_eV": -7.5, "upper_mark_eV": -5.6}}, "states_at_the_fermi_level_per_eV_per_atom": 0.3, "mean_states_per_eV_per_atom_in_ranges_from_the_fermi_level": {"−1.5 to 0 eV": 0.86, "−0.3 to 0 eV": 0.41, "0 to 0.3 eV": 0.31, "0 to 1.5 eV": 0.53}, "shares_at_the_fermi_level_percent": {"Ir 5d": 63, "Fe 3d": 12, "Zn 3d": 2, "the rest": 23}, "states_at_the_fermi_level_per_eV_per_atom_of_its_element": {"Fe 3d": 0.22, "Ir 5d": 0.38, "Zn 3d": 0.017}}, "structure": {"cell": {"a": 4.238, "b": 12.738, "c": 5.994}, "sites": [["Fe", "4i", 0, 0.165, 0], ["Ir", "4k", 0, 0, 0.2494], ["Ir", "8n", 0, 0.3324, 0.2459], ["Zn", "2b", 0.5, 0, 0], ["Zn", "2c", 0.5, 0, 0.5], ["Zn", "4j", 0, 0.1671, 0.5]], "relaxed_in": "r²SCAN", "starting_structure": "a calculated one from the Alexandria database"}, "ground_state": {"method": "r²SCAN", "program": "our DFT code", "energy_above_hull_meV_per_atom": 22, "magnetic_order": "antiferromagnetic", "kind_of_order_is_decided_in_this_method": false}, "notes_on_the_results": {"notes": ["Within 1.5 eV of the Fermi level the density of states, per eV and atom and averaged over about 0.1 eV, is highest (1.20) at the lower end of that range. Within 1.5 eV of the Fermi level it is lowest (0.30) at +0.10 eV.", "The remaining notes are on the crystal's structure and ground state.", "The magnetic order is undecided, since the lowest states are too close to rank with confidence."]}, "run_times": {"this_property": ["Our DFT code, r²SCAN single point with density of states (24 atoms, 9×9×9 k-mesh, 16×16×16 k-mesh for the density of states, spin-polarised): 7.2 min on 16 vCPUs (Intel Xeon)."]}}